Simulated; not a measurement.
{"material": "amorphous SiO₂/largely crystalline HfO₂ with an oxide layer of 75% V and 25% Ti", "family": "dipole layers between amorphous silica and largely crystalline hafnia", "design": {"dopant": "V", "codopant": "Ti", "share": 25}, "added_cations_1e14_per_cm2": {"Ti": 1.81, "V": 5.44}, "method": "Learned potentials made this structure. NEP89 quenched the two films, and PET-MAD relaxed them, and then, with every mass set to 25 u, melted the middle of the stack at 5000 K, held it at 3200 K for 4.5 ps, cooled it to 1400 K in 9 ps and then to 100 K, and relaxed it. r²SCAN at 500 eV (PAW, Γ point, dipole correction) then relaxed it for up to 12 steps, towards 0.12 eV/Å. Atoms tagged 0 stayed where the potentials put them, and those tagged 2 moved as one body. The undoped stacks' and crystalline oxides' values were calculated beforehand in the DFT code, with the same PAW files. A threshold shift is the vacuum step of a blank, which is the same stack with a layer of HfO₂, less this stack's.", "check_against_measurements": "This method missed its check: for six elements, differences between mean shifts were 0.32 V off, where 0.25 was allowed and predicting no change gives 0.44. That supports a large change's direction, and not its size. The other quantities are unchecked. Measured with Ti alone, in other stacks: about +0.25 V for 1 nm of its oxide (Maeng et al., Applied Physics Letters 96, 082905, 2010). No measured shift was compared for V.", "limits": "There is no silicon channel, gate metal or fixed charge, and the layer was put at the interface by hand. The potentials have no explicit long-range electrostatics. PET-MAD's energies favour large dipoles more than r²SCAN's do, so it probably exaggerates differences between layers. The slab's free faces can set its gap. The melt's height is fixed by an assumed volume for each oxide, which the added thickness mostly repeats.", "note": "This is one small glass. Its step scatters from glass to glass by 0.6 to 1.2 V, depending on the layer, so only the mean of many is a prediction. A state's shares are as the DFT code divides it among the atoms, and another division would give other shares.", "zero_of_the_shifts": "The blank only adds HfO₂ to HfO₂, which should shift nothing, yet its vacuum step lies 0.26 ± 0.05 V from that of the stack with no layer, for an unknown cause. So the zero of these shifts is unsure by about that much, and those from the blank were mostly more negative than the measured ones. This layer's mean shift is negative from the blank and positive from the stack with no layer, so the calculation doesn't show which way it moves a threshold.", "threshold_shift_of_all_cells_V": {"mean": -0.222, "standard_error": 0.061, "cells": 125, "mean_from_the_stack_with_no_layer": 0.061}, "r2SCAN": {"vacuum_step_hafnia_less_silica_eV": -1.893, "slab_gap_eV": 2.058, "highest_filled_state_shares": {"O": 0.96, "Si": 0.03, "Hf": 0.0, "Ti": 0.0, "V": 0.02}, "lowest_empty_state_shares": {"O": 0.27, "Si": 0.01, "Hf": 0.01, "Ti": 0.02, "V": 0.69}, "threshold_shift_V": 0.528, "largest_force_left_eV_per_angstrom": 0.115, "dopants": {"Ti": {"effective_coordination_number": 4.24, "oxygen_bond_angstrom": 1.886, "share_of_its_oxygens_on_Si": 0.2, "share_of_its_oxygens_on_Hf": 0.5}, "V": {"effective_coordination_number": 4.04, "oxygen_bond_angstrom": 1.727, "share_of_its_oxygens_on_Si": 0.52, "share_of_its_oxygens_on_Hf": 0.2}}, "Si_O_Si_bridges": 39, "oxygens_on_one_Si": 18, "O_O_bonds": 0}, "structure_from_the_learned_potentials": {"cell_angstrom": [10.5, 10.5, 30.0], "elements": "O O O O O Si Si O Si Si Si Si O O O O O O Si O O O Si O Si Si O Si Si O O O O O O Si O O O O Si O O O O Si Si Si O O O Si Si Si O O O O O O O Si O O O Si O O Si Si O O Hf O O O Hf Hf O O O O Hf O O Hf O O Hf O Hf O O O Hf O O O O O Hf Hf O O O O O O O Hf O O O O O O O Hf Hf Hf Hf O O O O O Hf O O Hf Hf O O Hf Hf O O Hf Hf O Hf Hf O O Ti V O O O O O O O V V O O O O Ti O O O V V O O O O O V", "tags": "000111011101001011000011101100111010001100010100101011000010011110001111122112112121112111222211122221122222211211121122211122222212112112111221111111111111111111111111111", "positions_angstrom": [[0.65, 7.372, 8.751], [7.923, 1.244, 8.979], [8.606, 9.774, 5.966], [1.878, 10.131, 15.487], [3.169, 3.652, 12.889], [7.609, 7.006, 10.117], [7.054, 9.508, 6.409], [6.411, 7.017, 13.14], [8.363, 2.747, 9.324], [6.424, 4.468, 11.092], [3.577, 5.791, 7.341], [4.572, 0.09, 11.27], [9.646, 9.429, 8.274], [1.666, 3.479, 5.414], [8.983, 7.802, 10.266], [0.365, 2.667, 7.512], [1.847, 2.838, 10.655], [3.983, 7.219, 10.599], [6.63, 6.561, 7.144], [2.725, 1.775, 7.036], [2.504, 6.864, 6.742], [7.392, 6.573, 8.589], [1.339, 8.956, 14.467], [0.653, 0.751, 11.511], [5.542, 5.66, 13.583], [6.426, 0.661, 8.717], [5.517, 0.283, 9.991], [0.793, 1.691, 10.202], [10.016, 9.482, 6.706], [9.395, 3.806, 5.642], [9.878, 2.488, 9.909], [7.543, 5.641, 10.956], [5.77, 10.276, 15.485], [0.58, 0.2, 6.523], [4.964, 2.244, 14.796], [1.262, 1.297, 7.526], [8.175, 3.65, 7.955], [7.003, 2.709, 5.715], [7.232, 3.229, 10.416], [4.969, 4.801, 10.377], [0.353, 3.848, 6.366], [1.536, 0.612, 8.954], [5.041, 6.431, 7.433], [4.919, 9.324, 12.287], [3.737, 4.37, 6.596], [9.367, 8.922, 15.922], [5.783, 1.675, 6.024], [3.136, 2.977, 6.03], [10.276, 8.136, 17.081], [4.432, 2.27, 5.297], [10.409, 5.439, 16.578], [7.929, 3.869, 6.368], [3.542, 5.673, 10.271], [1.576, 9.906, 11.535], [6.676, 9.743, 7.982], [6.801, 7.912, 6.239], [5.627, 1.62, 7.659], [6.175, 0.134, 5.583], [4.222, 6.335, 12.874], [0.434, 5.36, 6.982], [0.163, 8.031, 6.289], [10.22, 8.45, 9.471], [0.725, 8.936, 10.607], [6.088, 4.376, 12.694], [8.854, 10.404, 16.352], [0.928, 6.899, 7.195], [2.892, 5.455, 8.773], [7.207, 5.324, 6.257], [5.269, 1.247, 16.033], [1.876, 3.9, 11.911], [2.276, 5.293, 11.216], [7.978, 8.164, 15.485], [1.484, 6.596, 16.74], [1.586, 0.296, 22.69], [10.331, 8.401, 24.7], [6.766, 6.663, 21.065], [6.862, 8.031, 19.502], [3.334, 1.713, 23.173], [2.637, 8.982, 17.618], [5.309, 7.577, 16.235], [6.835, 0.343, 24.644], [6.375, 1.965, 16.916], [10.332, 6.961, 23.176], [5.488, 6.501, 18.751], [7.039, 4.178, 20.153], [8.696, 5.294, 20.637], [5.082, 8.076, 22.886], [1.512, 6.684, 18.854], [1.644, 0.369, 20.614], [1.888, 3.846, 18.877], [5.083, 9.549, 24.275], [8.594, 5.548, 22.69], [3.333, 0.344, 24.646], [8.58, 8.073, 22.888], [3.48, 2.763, 19.267], [3.323, 1.598, 21.067], [3.329, 5.8, 16.904], [6.829, 8.402, 24.703], [5.082, 2.827, 22.883], [6.834, 5.592, 24.645], [5.083, 4.299, 24.273], [1.625, 5.112, 20.387], [1.792, 9.197, 12.961], [10.336, 5.592, 24.65], [3.333, 5.594, 24.648], [3.334, 8.404, 24.7], [8.594, 0.296, 22.69], [1.585, 5.546, 22.691], [10.335, 0.342, 24.648], [10.176, 7.797, 19.214], [10.329, 6.788, 21.006], [8.583, 2.825, 22.888], [3.373, 6.676, 20.861], [10.321, 1.159, 21.011], [1.117, 9.105, 19.838], [1.582, 8.074, 22.889], [8.512, 6.597, 19.093], [3.064, 8.203, 19.606], [3.331, 6.964, 23.175], [6.83, 6.963, 23.176], [1.583, 9.549, 24.275], [3.785, 1.001, 16.732], [6.89, 9.075, 17.698], [0.601, 0.768, 17.426], [5.088, 0.3, 22.69], [10.335, 3.152, 24.697], [8.583, 9.548, 24.275], [6.831, 3.153, 24.699], [1.586, 2.824, 22.886], [1.585, 4.298, 24.275], [8.468, 0.35, 20.57], [3.335, 3.152, 24.699], [6.801, 9.52, 20.885], [5.234, 5.287, 20.368], [6.832, 1.715, 23.174], [10.316, 4.243, 20.545], [3.254, 9.563, 21.036], [8.586, 4.298, 24.274], [5.058, 0.055, 20.623], [6.874, 1.565, 20.976], [6.785, 2.558, 18.802], [10.334, 1.711, 23.173], [5.084, 5.549, 22.689], [5.158, 1.418, 19.152], [9.525, 1.442, 17.019], [5.17, 7.651, 11.918], [8.638, 3.339, 17.4], [8.674, 4.384, 14.686], [2.481, 0.924, 18.85], [10.224, 9.013, 14.56], [6.42, 7.936, 10.697], [8.445, 1.331, 18.783], [8.797, 9.14, 19.554], [6.462, 8.791, 16.14], [2.317, 0.079, 17.12], [3.54, 4.179, 20.744], [3.032, 10.294, 10.928], [8.81, 2.232, 13.06], [5.034, 3.981, 18.531], [5.099, 5.76, 16.897], [5.382, 5.228, 15.129], [4.827, 1.467, 12.075], [2.708, 1.186, 13.671], [3.912, 2.163, 13.397], [9.746, 3.133, 13.93], [0.553, 3.829, 12.85], [7.427, 5.59, 16.789], [1.826, 7.546, 15.069], [10.131, 2.26, 15.391], [4.928, 8.918, 19.354], [8.767, 4.74, 16.399]]}, "structure_after_r2SCAN": {"cell_angstrom": [10.5, 10.5, 30.0], "elements": "O O O O O Si Si O Si Si Si Si O O O O O O Si O O O Si O Si Si O Si Si O O O O O O Si O O O O Si O O O O Si Si Si O O O Si Si Si O O O O O O O Si O O O Si O O Si Si O O Hf O O O Hf Hf O O O O Hf O O Hf O O Hf O Hf O O O Hf O O O O O Hf Hf O O O O O O O Hf O O O O O O O Hf Hf Hf Hf O O O O O Hf O O Hf Hf O O Hf Hf O O Hf Hf O Hf Hf O O Ti V O O O O O O O V V O O O O Ti O O O V V O O O O O V", "tags": "000111011101001011000011101100111010001100010100101011000010011110001111122112112121112111222211122221122222211211121122211122222212112112111221111111111111111111111111111", "positions_angstrom": [[0.65, 7.372, 8.751], [7.923, 1.244, 8.979], [8.606, 9.774, 5.966], [1.987, 10.326, 15.441], [3.164, 3.701, 12.856], [7.618, 7.017, 10.113], [7.054, 9.508, 6.409], [6.45, 7.06, 13.116], [8.36, 2.748, 9.323], [6.424, 4.485, 11.086], [3.577, 5.791, 7.341], [4.589, 0.112, 11.248], [9.646, 9.429, 8.274], [1.666, 3.479, 5.414], [8.998, 7.801, 10.271], [0.365, 2.667, 7.512], [1.851, 2.866, 10.626], [3.997, 7.243, 10.609], [6.63, 6.561, 7.144], [2.725, 1.775, 7.036], [2.504, 6.864, 6.742], [7.392, 6.573, 8.589], [1.49, 9.1, 14.461], [0.693, 0.773, 11.514], [5.589, 5.713, 13.583], [6.426, 0.661, 8.717], [5.542, 0.241, 9.978], [0.802, 1.703, 10.193], [10.016, 9.482, 6.706], [9.395, 3.806, 5.642], [9.877, 2.487, 9.912], [7.546, 5.654, 10.953], [5.878, 10.413, 15.403], [0.58, 0.2, 6.523], [5.184, 2.377, 14.63], [1.262, 1.297, 7.526], [8.175, 3.65, 7.955], [7.003, 2.709, 5.715], [7.224, 3.246, 10.402], [4.969, 4.824, 10.373], [0.353, 3.848, 6.366], [1.536, 0.612, 8.954], [5.041, 6.431, 7.433], [4.942, 9.38, 12.297], [3.737, 4.37, 6.596], [9.503, 9.064, 15.842], [5.783, 1.675, 6.024], [3.136, 2.977, 6.03], [10.423, 8.31, 17.011], [4.432, 2.27, 5.297], [10.482, 5.585, 16.467], [7.929, 3.869, 6.368], [3.551, 5.702, 10.262], [1.618, 9.929, 11.51], [6.676, 9.743, 7.982], [6.801, 7.912, 6.239], [5.627, 1.62, 7.659], [6.175, 0.134, 5.583], [4.253, 6.387, 12.9], [0.434, 5.36, 6.982], [0.163, 8.031, 6.289], [10.23, 8.457, 9.474], [0.737, 8.958, 10.609], [6.083, 4.409, 12.687], [9.011, 10.544, 16.29], [0.928, 6.899, 7.195], [2.892, 5.455, 8.773], [7.207, 5.324, 6.257], [5.447, 1.416, 15.907], [1.883, 3.94, 11.866], [2.274, 5.344, 11.196], [8.125, 8.308, 15.38], [1.604, 6.672, 16.71], [1.786, 0.665, 22.597], [10.53, 8.77, 24.607], [6.963, 7.005, 20.986], [7.049, 8.382, 19.428], [3.534, 2.081, 23.08], [2.863, 9.383, 17.6], [5.471, 7.712, 16.148], [7.035, 0.712, 24.552], [6.554, 2.11, 16.814], [10.532, 7.33, 23.083], [5.59, 6.847, 18.724], [7.22, 4.524, 20.018], [8.888, 5.639, 20.541], [5.282, 8.444, 22.793], [1.706, 7.025, 18.762], [1.835, 0.732, 20.509], [2.075, 4.275, 18.754], [5.283, 9.918, 24.182], [8.794, 5.916, 22.598], [3.533, 0.712, 24.553], [8.78, 8.442, 22.796], [3.638, 3.13, 19.128], [3.494, 1.98, 20.956], [3.468, 5.961, 16.856], [7.029, 8.77, 24.61], [5.282, 3.196, 22.79], [7.034, 5.961, 24.552], [5.283, 4.667, 24.18], [1.815, 5.496, 20.31], [1.919, 9.255, 12.935], [10.536, 5.961, 24.557], [3.533, 5.962, 24.555], [3.534, 8.772, 24.608], [8.794, 0.664, 22.598], [1.785, 5.914, 22.598], [10.535, 0.71, 24.555], [10.377, 8.156, 19.132], [10.54, 7.131, 20.915], [8.783, 3.193, 22.795], [3.532, 7.051, 20.819], [10.514, 1.51, 20.921], [1.322, 9.456, 19.755], [1.782, 8.443, 22.796], [8.705, 6.948, 19.027], [3.292, 8.561, 19.53], [3.531, 7.332, 23.082], [7.03, 7.332, 23.083], [1.783, 9.917, 24.182], [3.938, 1.292, 16.6], [7.063, 9.249, 17.574], [0.719, 1.07, 17.305], [5.288, 0.669, 22.597], [10.535, 3.52, 24.604], [8.783, 9.916, 24.182], [7.031, 3.522, 24.606], [1.786, 3.193, 22.793], [1.785, 4.666, 24.182], [8.663, 0.691, 20.492], [3.535, 3.521, 24.607], [6.995, 9.879, 20.802], [5.449, 5.633, 20.31], [7.032, 2.083, 23.082], [10.515, 4.603, 20.451], [3.458, 9.949, 20.929], [8.786, 4.666, 24.182], [5.26, 0.44, 20.532], [7.073, 1.917, 20.879], [6.98, 2.871, 18.652], [10.534, 2.08, 23.08], [5.284, 5.917, 22.596], [5.321, 1.813, 19.068], [9.607, 1.628, 16.912], [5.183, 7.697, 11.915], [8.698, 3.563, 17.295], [8.664, 4.605, 14.56], [2.591, 1.351, 18.723], [10.376, 9.137, 14.496], [6.429, 7.951, 10.693], [8.589, 1.587, 18.676], [8.995, 9.479, 19.494], [6.595, 8.923, 16.026], [2.467, 0.406, 17.019], [3.755, 4.543, 20.611], [3.058, 10.325, 10.876], [8.719, 2.4, 12.958], [5.227, 4.324, 18.3], [5.231, 5.871, 16.901], [5.493, 5.302, 15.141], [4.86, 1.547, 11.95], [2.896, 1.226, 13.65], [4.033, 2.259, 13.311], [9.684, 3.302, 13.809], [0.537, 3.908, 12.771], [7.563, 5.852, 16.765], [2.0, 7.727, 15.128], [10.102, 2.455, 15.259], [5.139, 9.309, 19.273], [8.832, 4.95, 16.273]]}, "run_times": ["melt and quench of 2 cells with the learned potential PET-MAD, 64 runs (171 atoms): 2,806 to 5,474 s each on 4 vCPUs (AMD EPYC, Intel Xeon).", "r²SCAN relaxation, 127 runs (171 atoms): 115 to 875 s each on 16 vCPUs (AMD EPYC, Intel Xeon).", "HSE06 single point, 4 runs (171 atoms): 516 to 1,240 s each on 16 vCPUs (AMD EPYC, Intel Xeon)."]}